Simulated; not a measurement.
{"formula": "K3TmSc2O6", "space_group": "C2/m", "property": "relaxed structure and formation energy", "method": {"name": "r²SCAN", "program": "our DFT code", "known_error": "On compounds of trivalent lanthanides with 4f in the core in our tests, it missed measured volumes by 1.5% and five formation enthalpies by 0.1 eV per atom on average. Its competing phases and elements may have used any of our builds. Put on one zero, their energies agreed within 0.13 meV per atom in nine of ten, but about one magnetic run in fifty ended in another state."}, "notes": ["A learned potential took the relaxation's first steps, and DFT finished it. No distortion of lower symmetry was looked for, except any that an order of spins or orbitals brings, so the crystal may be unstable against one.", "The hull is built from a list of measured and predicted phases of these elements, in the same method. Most of those were relaxed by a learned potential and then loosely by DFT, which in a few left the potential's cell as it was.", "A label such as K1 counts that element's sites, in the structure's order.", "Our list of phases has no other structure of this formula, so none was compared.", "Tm is calculated as trivalent, with its 4f electrons held in the core, so their moment and levels are left out. Its PAW file is pslibrary's, regenerated with an added f projector that was set by agreement with VASP.", "Holding 4f in the core leaves false steps in formation energy from one lanthanide to the next. In our tests against measurement, and relative to La₂O₃, the sesquioxides in plain r²SCAN are bound too weakly by 0.4 eV for each Pr, 0.25 for Nd and 0.1 for Sm, and too strongly by up to 0.1 for Tb to Er and 0.2 for Tm. Gd's and Lu's, with 4f in the valence, are 0.15 and 0.2 too weak on that scale. The steps are smaller in alloys. The energy above the hull mostly cancels these steps. A frozen 4f shell overstates the lanthanides' contraction. In our r²SCAN tests against measured cells, insulators' volumes were typically 2% too large with Pr or Nd and 1 to 2% too small with Dy to Tm, against 0.5% too large with Y, La or Lu. Tm's empty 4f level may really lie below the conduction band, and narrow the gap.", "The gap in r²SCAN is usually too narrow, unless a real 4f level lies inside it."], "values": {"formation_energy_eV_per_atom": -3.044, "energy_above_hull_meV_per_atom": 7, "band_gap_eV": 4.3, "gap_is_direct": false, "least_direct_gap_eV": 4.46, "density_g_per_cm3": 4.6, "volume_Å3_per_atom": 14.21, "magnetic_order_without_4f_moments": "none", "dimensions_of_bonding": 3, "is_polar": false, "nearest_neighbours_Å": {"Sc–O": 2.16, "Tm–O": 2.24, "K–O": 2.68}, "neighbours": {"K1": "6 O (2 at 2.68 and 4 at 2.75 Å)", "K2": "6 O (2 at 2.68 and 4 at 2.75 Å)", "Tm": "6 O at 2.24 Å [TmO₆ octahedron, angles 82 to 98°]", "Sc": "6 O at 2.16 Å [ScO₆ octahedron, angles 82 to 96°]", "O1": "2 Sc at 2.16 Å, 1 Tm at 2.24 Å and 3 K (1 at 2.68 and 2 at 2.75 Å)", "O2": "2 Sc at 2.16 Å, 1 Tm at 2.24 Å and 3 K (1 at 2.68 and 2 at 2.75 Å)"}, "shortest_distances_of_other_pairs_Å": {"K–K": 3.26, "Sc–Sc": 3.27, "Tm–Sc": 3.27, "K–Sc": 3.6, "K–Tm": 3.6}, "lowest_mixture_of_other_formulas": [{"formula": "KScO2", "space_group": "R-3m", "share_of_atoms": 0.667, "formation_energy_eV_per_atom": -3.025, "structure_is_from": "the Materials Project"}, {"formula": "KTmO2", "space_group": "R-3m", "share_of_atoms": 0.333, "formation_energy_eV_per_atom": -3.105, "structure_is_from": "the Materials Project"}], "energy_above_that_mixture_meV_per_atom": 7}, "structure": {"cell": {"a": 5.667, "b": 9.815, "c": 6.414, "beta": 107.12}, "sites": [["K", "2a", 0, 0, 0], ["K", "4g", 0, 0.3324, 0], ["Tm", "2d", 0, 0.5, 0.5], ["Sc", "4h", 0, 0.1666, 0.5], ["O", "4i", 0.2162, 0, 0.6798], ["O", "8j", 0.2317, 0.3282, 0.6797]], "relaxed_in": "r²SCAN", "before_relaxation": {"source": "a calculated one from the Alexandria database", "space_group": "C2/m", "cell": {"a": 5.725, "b": 9.917, "c": 6.478, "beta": 107.13}, "sites": [["K", "2a", 0, 0, 0], ["K", "4g", 0, 0.3323, 0], ["Tm", "2d", 0, 0.5, 0.5], ["Sc", "4h", 0, 0.1666, 0.5], ["O", "4i", 0.2163, 0, 0.6795], ["O", "8j", 0.2315, 0.3283, 0.6793]]}}, "notes_on_the_results": {"notes": ["Through its 6 O, Tm shares edges with 6 Sc. Through its 6 O, Sc shares edges with 3 Tm and 3 Sc. That count leaves out K.", "The formation energy is relative to bcc K, hcp Tm (taken without spin, though weak 5d moments would lower that metal by about 25 meV per atom in r²SCAN with 4f frozen), hcp Sc (ferromagnetic in r²SCAN, unlike the real metal; the moments lower that metal by about 40 meV per Sc atom) and O₂ molecules.", "No moments survive from a start with parallel spins.", "The band gap is indirect, from Γ to the zone-boundary point k = (0, 1, 0). The least direct gap lies at the zone-boundary point k = (0.5, 0.5, −0.5). Here k is in the reciprocal axes of the conventional cell."]}, "run_times": {"relaxation_and_ground_state": ["The learned potential PET-OMat, first guess at the structure, which DFT may not use (12 atoms): 7 s on 4 vCPUs (AMD EPYC).", "Our DFT code, r²SCAN single point, 2 runs (12 atoms): 11 s (4×4×4 k-mesh, spin-polarised) and 26 s (245 k-points) on 4 vCPUs (Intel Xeon).", "Our DFT code, r²SCAN relaxation (12 atoms, 4×4×4 k-mesh, 5 steps): 15 s on 4 vCPUs (Intel Xeon).", "Our DFT code, r²SCAN single point with band energies (12 atoms, 4×4×4 k-mesh, bands at 126 k-points): 10 s on 16 vCPUs (Intel Xeon).", "Our DFT code, r²SCAN single point with band energies, 2 runs (12 atoms, 4×4×4 k-mesh): 18 s (bands at 33 k-points) and 18 s (bands at 30 k-points) on 4 vCPUs (Intel Xeon).", "Together these used 9.0 vCPU-minutes."]}}